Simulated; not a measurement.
{"formula": "MgMn5O9F", "space_group": "P1", "property": "relaxed structure and formation energy", "method": {"name": "r²SCAN+U (U = 1.7 eV on Mn)", "program": "dft", "known_error": "On oxides and halides with a U in our tests, it missed measured formation enthalpies by 0.03 eV per atom and volumes by 1% on average. Its competing phases and elements may have used any of our builds. Put on one zero, their energies agreed within 0.13 meV per atom in nine of ten, but about one magnetic run in fifty ended in another state."}, "notes": ["A learned potential took the relaxation's first steps, and DFT finished it. No distortion of lower symmetry was looked for, except any that an order of spins or orbitals brings, so the crystal may be unstable against one.", "The hull is built from a list of measured and predicted phases of these elements, in the same method. Most of those were relaxed by a learned potential and then loosely by DFT, which in a few left the potential's cell as it was.", "The energies of the metals with a U, and of O₂, F₂ and Cl₂, each have a shift that is fitted to measured formation enthalpies.", "In our tests on fluorides of Cr and Co, the method favoured the metal's higher valence by about 0.2 eV per metal atom, which bears on the energy above the hull.", "A label such as Mn1 counts that element's sites, in the structure's order.", "The formation energy is relative to hcp Mg, Mn's fitted energy, O₂'s fitted energy and F₂'s fitted energy.", "The relaxed crystal is itself among the listed phases, one from the Materials Project.", "In our tests on oxides, the gap in r²SCAN with a U missed measured ones by 0.5 eV on average, and was about as often too wide as too narrow.", "r²SCAN+U can choose the wrong magnetic order, or give one to a crystal that really has none."], "caution": "Some of these results are doubtful; see the notes after them.", "values": {"formation_energy_eV_per_atom": -2.106, "energy_above_hull_meV_per_atom": 92, "band_gap_eV": 1.63, "density_g_per_cm3": 4.13, "volume_Å3_per_atom": 11.6, "magnetic_order": "ferrimagnetic", "kind_of_order_is_decided_in_this_method": false, "net_moment_μB_per_formula_unit": 10.0, "dimensions_of_bonding": 3, "is_polar": true, "nearest_neighbours_Å": {"Mn–O": 1.87, "Mn–F": 1.92, "Mg–O": 2.06}, "neighbours": {"Mg": "6 O at 2.06 to 2.15 Å [MgO₆ octahedron, angles 78 to 104°]", "Mn1": "5 O at 1.89 to 2.21 Å and 1 F at 2.20 Å [MnO₅F octahedron, uneven bonds, angles 79 to 106°]", "Mn2 and Mn4": "6 O at 1.87 to 1.97 Å [MnO₆ octahedron, angles 81 to 104°]", "Mn3": "5 O (3 at 1.88 to 1.95 and 2 at 2.28 to 2.31 Å) and 1 F at 1.92 Å [MnO₅F octahedron, uneven bonds, angles 74 to 112°]", "Mn5": "5 O (4 at 1.91 to 1.96 and 1 at 2.22 Å) and 1 F at 2.29 Å [MnO₅F octahedron, uneven bonds, angles 78 to 105°]", "O1 and O7": "3 Mn at 1.94 to 1.99 Å and 1 Mg at 2.11 to 2.15 Å", "O2, O5 and O6": "3 Mn at 1.88 to 1.95 Å", "O3, O4, O8 and O9": "3 Mn (2 at 1.87 to 1.93 and 1 at 2.21 to 2.31 Å) and 1 Mg at 2.06 to 2.11 Å", "F": "3 Mn (1 at 1.92, 1 at 2.20 and 1 at 2.29 Å)"}, "shortest_distances_of_other_pairs_Å": {"Mn–Mn": 2.82, "Mg–Mn": 2.97}, "lowest_mixture_of_other_formulas": [{"formula": "Mn5O8", "space_group": "C2/m", "share_of_atoms": 0.609, "formation_energy_eV_per_atom": -1.976, "structure_is_from": "the Materials Project"}, {"formula": "Mg2Mn3O8", "space_group": "R-3m", "share_of_atoms": 0.203, "formation_energy_eV_per_atom": -2.27, "structure_is_by_analogy": true}, {"formula": "MgF2", "space_group": "P4_2/mnm", "share_of_atoms": 0.094, "formation_energy_eV_per_atom": -3.849, "structure_is_from": "the Materials Project"}, {"formula": "MnO2", "space_group": "P4_2/mnm", "share_of_atoms": 0.094, "formation_energy_eV_per_atom": -1.836, "structure_is_from": "the Materials Project"}], "energy_above_that_mixture_meV_per_atom": 92}, "structure": {"cell": {"a": 5.01, "b": 5.201, "c": 7.954, "alpha": 70.98, "beta": 72.58, "gamma": 78.13}, "sites": [["Mg", "1a", 0, 0, 0], ["Mn", "1a", 0.1023, 0.4732, 0.2875], ["Mn", "1a", 0.2964, 0.4986, 0.8895], ["Mn", "1a", 0.4772, 0.4773, 0.4896], ["Mn", "1a", 0.6982, 0.5196, 0.0855], ["Mn", "1a", 0.8804, 0.5049, 0.6965], ["O", "1a", 0.049, 0.292, 0.1165], ["O", "1a", 0.1191, 0.6512, 0.4601], ["O", "1a", 0.203, 0.2822, 0.772], ["O", "1a", 0.3573, 0.7149, 0.0274], ["O", "1a", 0.4708, 0.3119, 0.3075], ["O", "1a", 0.5185, 0.665, 0.6554], ["O", "1a", 0.6574, 0.3063, 0.9358], ["O", "1a", 0.7755, 0.7098, 0.2245], ["O", "1a", 0.9513, 0.7248, 0.8732], ["F", "1a", 0.8142, 0.2429, 0.5335]], "relaxed_in": "r²SCAN+U (U = 1.7 eV on Mn)", "before_relaxation": {"source": "a calculated one from the Materials Project", "space_group": "P1", "cell": {"a": 5.112, "b": 5.289, "c": 8.087, "alpha": 70.99, "beta": 72.44, "gamma": 78.51}, "sites": [["Mg", "1a", 0, 0, 0], ["Mn", "1a", 0.0982, 0.4745, 0.2905], ["Mn", "1a", 0.2939, 0.4991, 0.8914], ["Mn", "1a", 0.4761, 0.4851, 0.4912], ["Mn", "1a", 0.694, 0.5202, 0.0873], ["Mn", "1a", 0.879, 0.5068, 0.6981], ["O", "1a", 0.0467, 0.2938, 0.1177], ["O", "1a", 0.1169, 0.6571, 0.4618], ["O", "1a", 0.1998, 0.284, 0.7719], ["O", "1a", 0.3537, 0.7159, 0.0287], ["O", "1a", 0.465, 0.3156, 0.3116], ["O", "1a", 0.5185, 0.6682, 0.6563], ["O", "1a", 0.6552, 0.3073, 0.9378], ["O", "1a", 0.7743, 0.7107, 0.227], ["O", "1a", 0.95, 0.7254, 0.8745], ["F", "1a", 0.8131, 0.251, 0.5342]]}}, "notes_on_the_results": {"notes": ["Through its 6 O, Mg shares edges with 6 Mn, and corners with 6 Mn. Through their 5 O and 1 F, Mn1 and Mn5 each share edges with 1 Mg and 6 Mn, and a corner with 1 Mg. Through their 6 O, Mn2 and Mn4 each share edges with 2 Mg and 6 Mn, and a corner with 1 Mg. Through its 5 O and 1 F, Mn3 shares edges with 6 Mn, and corners with 2 Mg.", "Learned potentials relaxed some other structures of this formula and put them higher, and DFT didn't calculate them, so one may still be lower.", "The magnetic order is undecided, since the lowest states are too close to rank with confidence.", "The gap depends on the order: in r²SCAN+U and on the same k-points, another state, with opposed spins and no net moment, has a gap that is 0.09 eV wider.", "Occupations of the d shells' natural orbitals, out of 1 for each spin, with U = 1.7 eV on Mn: Mn1, majority 1.00, 0.99 × 2, 0.98, 0.45 and minority 0.26, 0.14, 0.09, 0.08, 0.06; Mn2, majority 0.99 × 3, 0.53, 0.49 and minority 0.32, 0.31, 0.13, 0.11 × 2; Mn3, majority 1.00, 0.99 × 2, 0.98, 0.47 and minority 0.24, 0.13, 0.09, 0.07, 0.05; Mn4, majority 0.99 × 3, 0.50 × 2 and minority 0.34, 0.31, 0.13, 0.12, 0.11. Other sites are left out.", "The electrons with a U may settle in several states, and this is the lowest that a search found in this cell.", "Whether the band gap is direct is left open, since the calculated cell is nearly 5 copies of a smaller one, whose bands it folds together."]}, "run_times": {"relaxation_and_ground_state": ["The learned potential PET-OMat, first guess at the structure, which DFT may not use (16 atoms): 14 s on 4 vCPUs (AMD EPYC).", "r²SCAN+U single point, 57 runs (spin-polarised): from 9 s (16 atoms, 60 k-points, light settings) to 56 s (32 atoms, 135 k-points) on 16 vCPUs (AMD EPYC), summing to 16 min.", "r²SCAN+U single point, 2 runs (16 atoms, 36 k-points, spin-polarised, light settings): 22 to 25 s each on 4 vCPUs (AMD EPYC).", "r²SCAN+U search for the lowest filling of the orbitals, 2 runs (16 atoms, 18 k-points, spin-polarised, light settings): 24 to 46 s each on 4 vCPUs (AMD EPYC).", "r²SCAN+U relaxation, 4 runs (spin-polarised): from 26 s (16 atoms, 60 k-points, 6 steps) to 55 s (16 atoms, 60 k-points, 7 steps) on 16 vCPUs (AMD EPYC), summing to 2.5 min.", "r²SCAN+U single point with band energies, 3 runs (16 atoms, 270 k-points, spin-polarised): from 47 s (bands at 30 k-points) to 58 s (bands at 198 k-points) on 16 vCPUs (AMD EPYC), summing to 2.6 min.", "Together these used 5.7 vCPU-hours."]}}